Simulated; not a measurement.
{"formula": "LiFePO4", "space_group": "Pnma", "property": "the band gap as a Kohn–Sham gap plus an explicit derivative discontinuity", "method": {"name": "the GLLB-SC potential, starting from the crystal as relaxed in r²SCAN+U (U = 2.5 eV on Fe)", "program": "GPAW 26.7.0", "in_general": "Kuisma and colleagues' potential (2010) models exact exchange, and jumps when an electron is added. It runs self-consistently on the ground state's structure, in any antiferromagnetic order, without spin–orbit coupling. Against measured gaps (Tran and Blaha's list, 2017), at measured cells, ours err by 0.35 eV without bias for 29 common s–p semiconductors. They average 0.8 eV too high for 19 wide-gap insulators, and 0.9 too low for four copper(I) compounds. GPAW gives the levels and the discontinuity, and our own scripts find the band edges. Any check in JDFTx uses pseudopotentials from an atomic solver of our own, since it can't read GPAW's files."}, "structure": {"cell": {"a": 10.317, "b": 6.009, "c": 4.688}, "sites": [["Li", "4a", 0, 0, 0], ["Fe", "4c", 0.2186, 0.25, 0.4716], ["P", "4c", 0.4063, 0.25, 0.9169], ["O", "4c", 0.044, 0.25, 0.7102], ["O", "4c", 0.4051, 0.25, 0.2419], ["O", "8d", 0.1651, 0.5462, 0.2843]], "relaxed_in": "r²SCAN+U (U = 2.5 eV on Fe)", "starting_structure": "a measured one from the Crystallography Open Database"}, "values": {"band_gap_in_GLLB-SC_in_eV": null, "excess_of_the_least_direct_gap_over_the_band_gap_in_GLLB-SC_in_eV": null}, "notes_on_the_results": {"notes": ["Band gap in GLLB-SC, by GPAW, on the structure and in the magnetic order that r²SCAN+U gave: not settled, since the electrons did not reach self-consistency."]}, "run_times": {"this_calculation": ["GPAW, GLLB-SC ground state and band-edge search, with its SCF unconverged (28 atoms, 36 k-points, spin-polarised): 43 min on 16 vCPUs (AMD EPYC)."]}}